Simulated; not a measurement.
{"formula": "Ba3Sn2As4", "space_group": "C2/c", "property": "refractive index and optical absorption", "method": {"name": "r²SCAN+rVV10 by independent particles, moved to HSE06's gap, without excitons, local fields, phonons or spin–orbit coupling", "program": "dft", "known_error": "In our tests on 54 crystals with direct gaps over 1.2 eV, it missed the refractive index measured below the gap by 3% on average, while Abbe numbers were about a quarter too high, and absorption near the edge was often only half the measured."}, "notes": ["The onsets share the error of HSE06's gap. In our tests on 150 semiconductors to which it gave 1 to 4 eV, HSE06 missed the measured gap by 0.3 eV on average, and was up to about 1 eV too narrow in ionic ones."], "caution": "The crystal's structure or ground state is in some doubt; see the notes after the results.", "values": {"refractive_index_at_long_wavelengths": 3.12, "electronic_permittivity": 9.74, "refractive_index_at_589_nm": 3.83, "refractive_index_at_589_nm_by_polarisation": {"along b": 3.74, "at 6° from c": 3.82, "nearly perpendicular to the bc plane": 3.93}, "birefringence_at_long_wavelengths": 0.227, "birefringence_at_589_nm": 0.191, "abbe_number": null, "onset_of_direct_absorption_at_1_per_μm_eV": 1.36, "onset_above_band_gap_eV": 0.32, "onset_of_direct_absorption_at_10_per_μm_eV": 1.88, "direct_absorption_at_589_nm_per_μm": 13, "efficiency_of_an_ideal_solar_cell_0.5_μm_thick_by_direct_absorption_percent": 23.4}, "structure": {"cell": {"a": 10.062, "b": 17.969, "c": 7.806, "beta": 121.5}, "sites": [["Ba", "4e", 0, 0.0607, 0.25], ["Ba", "4e", 0, 0.5631, 0.25], ["Ba", "4e", 0, 0.8128, 0.25], ["Sn", "8f", 0.1616, 0.3242, 0.3454], ["As", "8f", 0.2423, 0.0599, 0.7507], ["As", "8f", 0.2449, 0.1937, 0.2651]], "relaxed_in": "r²SCAN+rVV10", "starting_structure": "a calculated one from the Open Quantum Materials Database"}, "ground_state": {"method": "r²SCAN+rVV10", "program": "dft", "energy_above_hull_meV_per_atom": 22, "magnetic_order": "none"}, "notes_on_the_results": {"notes": ["Every transition is moved up by 0.31 eV, which makes the least direct gap 1.11 eV, as in HSE06. The band gap in HSE06 is 1.05 eV, and without phonons nothing is absorbed between the two.", "The transition across r²SCAN+rVV10's least direct gap, at Γ, is forbidden or nearly so: its Kane energy 2|p|²/m is under 0.01 eV. The first transition at that point whose mean Kane energy is 1 eV or more lies 1.14 eV higher.", "Some polarisation reaches 1 per μm at 1.33 eV, and at 1.44 eV all of them do, a spread of 0.11 eV. The first polarisation lies at 14° from a and the last nearly perpendicular to the ab plane, 84° apart.", "Up to 8 eV, the mean ε₂, smoothed by 0.1 eV, has peaks of 9.4 at 3.0 eV and 12 at 4.1 eV.", "Light of 589 nm lies above the direct gap, so the index there is the real part of a complex one, which we haven't tested and which can change fast with the wavelength. The mean index doesn't rise from 656 nm to 486, where it is 3.72 and 3.46, so it has no Abbe number.", "Sunlight (AM1.5G) offers 45.8 mA/cm² above the band gap of 1.05 eV, of which a film 500 nm thick on a mirror, with no reflection at its front, absorbs 34.0 by direct transitions. With only the radiative loss of a perfect absorber with that gap, a film's efficiency would be 23.4%.", "The remaining notes are on the crystal's structure and ground state.", "The crystal lies 22 meV per atom above another structure of this formula, a measured one (COD 7223828) in space group P2_1/c.", "At its size, the gap in r²SCAN+rVV10 is typically 20 to 40% too narrow, by our tests, and can be under half the real one."]}, "run_times": {"this_property": ["HSE06 single point with band energies (18 atoms, 24 k-points, bands at 5 k-points): 61 s on 32 vCPUs (Intel Xeon).", "r²SCAN+rVV10 single point with independent-particle optics (18 atoms, 60 k-points, 252 bands, k·p interpolation between the k-points): 64 s on 16 vCPUs (AMD EPYC).", "r²SCAN+rVV10 single point with independent-particle optics (18 atoms, 60 k-points, 1 k-point for the optics, 60 empty bands): 34 s on 16 vCPUs (AMD EPYC).", "Together these used 59 vCPU-minutes."]}}